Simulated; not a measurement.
{"material": "amorphous SiO₂/largely crystalline HfO₂ with an oxide layer of 50% B and 50% Y", "family": "dipole layers between amorphous silica and largely crystalline hafnia", "design": {"dopant": "B", "codopant": "Y", "share": 50}, "added_cations_1e14_per_cm2": {"B": 3.63, "Y": 3.63}, "method": "Learned potentials made this structure. NEP89 quenched the two films, and PET-MAD relaxed them, and then, with every mass set to 25 u, melted the middle of the stack at 5000 K, held it at 3200 K for 4.5 ps, cooled it to 1400 K in 9 ps and then to 100 K, and relaxed it. r²SCAN at 500 eV (PAW, Γ point, dipole correction) then relaxed it for up to 12 steps, towards 0.12 eV/Å. Atoms tagged 0 stayed where the potentials put them, and those tagged 2 moved as one body. The undoped stacks' and crystalline oxides' values were calculated beforehand in the DFT code, with the same PAW files. A threshold shift is the vacuum step of a blank, which is the same stack with a layer of HfO₂, less this stack's.", "check_against_measurements": "This method missed its check: for six elements, differences between mean shifts were 0.32 V off, where 0.25 was allowed and predicting no change gives 0.44. That supports a large change's direction, and not its size. The other quantities are unchecked. No measured shift was compared for B. Measured with Y alone, in other stacks: −0.14 V for 0.1 nm of its oxide, and −0.22 V for 0.7 nm (Zheng et al., IEEE Transactions on Electron Devices, 2022).", "limits": "There is no silicon channel, gate metal or fixed charge, and the layer was put at the interface by hand. The potentials have no explicit long-range electrostatics. PET-MAD's energies favour large dipoles more than r²SCAN's do, so it probably exaggerates differences between layers. The slab's free faces can set its gap. The melt's height is fixed by an assumed volume for each oxide, which the added thickness mostly repeats.", "note": "This is one small glass. Its step scatters from glass to glass by 0.6 to 1.2 V, depending on the layer, so only the mean of many is a prediction. A state's shares are as the DFT code divides it among the atoms, and another division would give other shares.", "zero_of_the_shifts": "The blank only adds HfO₂ to HfO₂, which should shift nothing, yet its vacuum step lies 0.26 ± 0.05 V from that of the stack with no layer, for an unknown cause. So the zero of these shifts is unsure by about that much, and those from the blank were mostly more negative than the measured ones. This layer's mean shift is negative from the blank and positive from the stack with no layer, so the calculation doesn't show which way it moves a threshold.", "threshold_shift_of_all_cells_V": {"mean": -0.194, "standard_error": 0.08, "cells": 128, "mean_from_the_stack_with_no_layer": 0.071}, "r2SCAN": {"vacuum_step_hafnia_less_silica_eV": -0.543, "slab_gap_eV": 4.263, "highest_filled_state_shares": {"Si": 0.03, "O": 0.94, "Hf": 0.0, "B": 0.0, "Y": 0.03}, "lowest_empty_state_shares": {"Si": 0.0, "O": 0.41, "Hf": 0.58, "B": 0.01, "Y": 0.0}, "threshold_shift_V": 0.147, "largest_force_left_eV_per_angstrom": 0.109, "dopants": {"B": {"effective_coordination_number": 2.96, "oxygen_bond_angstrom": 1.37, "share_of_its_oxygens_on_Si": 0.18, "share_of_its_oxygens_on_Hf": 0.45}, "Y": {"effective_coordination_number": 5.41, "oxygen_bond_angstrom": 2.263, "share_of_its_oxygens_on_Si": 0.6, "share_of_its_oxygens_on_Hf": 0.5}}, "Si_O_Si_bridges": 40, "oxygens_on_one_Si": 16, "O_O_bonds": 0}, "structure_from_the_learned_potentials": {"cell_angstrom": [10.5, 10.5, 30.0], "elements": "Si O O Si Si Si Si O O Si Si O Si O O O O O O Si O O Si O O O O Si O Si O Si O O O O O O Si O O O Si O Si O Si Si O Si O Si Si O O Si O O O O O O O Si O Si O O O O O O O O O O Hf O O O O O O Hf Hf O Hf Hf Hf Hf O Hf O O Hf Hf Hf O O O O O O Hf Hf O O O O O O O Hf O O Hf O O O O O Hf O Hf O O O O O O O Hf O Hf O Hf Hf O O O Hf O Hf Hf O B B O O O O O Y O Y Y O B O Y O O B O", "tags": "11100111110010101000110110011010100010101011100001110010100110110111010111121121121111111211121121112122112111212211122121112212122112112111221111111111111111111111", "positions_angstrom": [[4.123, 10.24, 13.835], [4.367, 4.576, 10.944], [4.229, 5.883, 13.386], [3.596, 3.694, 6.808], [5.059, 10.08, 8.628], [10.113, 0.138, 14.284], [3.654, 5.65, 14.882], [8.171, 3.203, 13.699], [1.553, 0.474, 11.312], [1.32, 7.44, 11.788], [6.963, 6.134, 8.395], [6.933, 4.547, 8.686], [7.407, 7.062, 11.247], [4.485, 0.013, 5.417], [6.794, 7.989, 15.074], [4.47, 0.942, 7.932], [4.608, 7.127, 11.05], [0.477, 1.61, 8.075], [4.698, 9.013, 7.48], [1.615, 8.083, 7.267], [1.962, 2.838, 12.584], [10.183, 5.735, 9.511], [4.222, 6.594, 6.761], [0.303, 8.534, 11.144], [9.91, 0.032, 12.672], [10.227, 4.294, 7.417], [6.672, 10.283, 8.794], [4.904, 5.78, 11.901], [3.55, 0.989, 12.929], [5.058, 1.201, 6.414], [2.994, 1.652, 15.574], [3.952, 9.093, 6.016], [9.935, 0.079, 9.9], [4.401, 7.62, 5.48], [2.312, 8.982, 6.057], [0.42, 6.954, 7.194], [2.383, 6.466, 15.363], [8.428, 6.353, 7.693], [4.32, 3.324, 9.892], [5.656, 6.439, 7.503], [8.864, 6.506, 11.519], [4.059, 3.789, 8.355], [4.147, 8.624, 11.36], [3.325, 2.184, 10.471], [7.181, 3.226, 9.61], [4.502, 2.638, 5.964], [7.608, 0.792, 7.895], [0.862, 3.185, 7.892], [8.03, 2.126, 8.767], [7.114, 2.661, 12.497], [0.672, 6.765, 13.094], [0.845, 4.971, 10.298], [9.959, 5.845, 7.933], [2.048, 3.235, 6.792], [7.217, 1.11, 12.293], [10.395, 0.1, 8.329], [6.931, 7.024, 9.7], [1.39, 3.783, 9.319], [3.802, 5.15, 6.159], [4.388, 9.597, 10.06], [4.832, 9.263, 12.728], [8.996, 0.065, 7.466], [7.893, 8.1, 18.087], [2.597, 1.592, 11.765], [0.916, 9.347, 8.068], [0.16, 10.129, 11.264], [5.739, 2.564, 9.895], [5.641, 3.104, 13.079], [6.688, 1.162, 6.579], [1.791, 6.177, 10.816], [2.917, 7.122, 7.675], [7.724, 3.489, 11.155], [5.165, 8.333, 18.696], [1.754, 3.318, 19.883], [3.821, 5.288, 19.746], [6.827, 0.335, 24.583], [8.235, 2.422, 15.62], [2.961, 10.331, 17.867], [8.757, 6.111, 22.942], [10.311, 5.806, 19.609], [8.647, 0.554, 14.912], [10.021, 4.071, 22.201], [0.159, 9.62, 17.581], [1.448, 3.067, 15.67], [10.09, 4.586, 18.032], [6.323, 2.851, 15.88], [2.862, 1.782, 18.921], [5.2, 6.802, 20.084], [0.272, 2.515, 21.15], [5.354, 5.911, 23.452], [9.185, 7.684, 20.779], [5.671, 2.253, 21.652], [0.997, 8.533, 19.958], [3.667, 9.502, 23.41], [6.887, 9.451, 19.209], [10.408, 6.036, 21.631], [7.693, 7.689, 22.236], [8.011, 4.658, 17.623], [0.508, 9.456, 14.96], [8.925, 8.361, 14.095], [6.739, 4.912, 24.426], [0.262, 4.23, 11.666], [0.459, 7.612, 22.706], [5.587, 9.954, 23.392], [2.9, 8.792, 19.214], [3.64, 7.794, 20.994], [7.501, 2.778, 22.493], [5.377, 0.477, 14.576], [9.858, 3.374, 16.263], [4.148, 2.506, 20.432], [2.079, 2.574, 22.327], [6.273, 6.127, 21.663], [2.831, 0.646, 22.155], [6.152, 7.982, 23.562], [6.488, 8.424, 20.796], [9.91, 7.935, 18.706], [6.223, 5.52, 18.763], [6.472, 0.367, 21.775], [4.713, 4.198, 22.429], [8.12, 1.586, 17.652], [3.6, 6.642, 23.954], [3.037, 4.163, 21.296], [0.569, 4.088, 13.995], [4.773, 2.467, 14.766], [8.636, 9.368, 22.854], [9.98, 0.903, 22.298], [3.678, 3.178, 17.824], [8.992, 2.498, 24.532], [1.453, 4.518, 17.183], [1.928, 5.737, 21.92], [4.547, 1.388, 22.979], [1.894, 0.02, 16.146], [2.735, 7.115, 18.191], [8.269, 1.027, 23.413], [9.769, 2.876, 19.339], [10.285, 9.446, 21.545], [8.393, 4.154, 23.627], [8.936, 10.01, 19.662], [0.833, 0.795, 20.07], [3.378, 0.077, 20.368], [2.55, 7.77, 22.71], [1.546, 9.701, 22.458], [10.038, 0.869, 18.509], [3.282, 5.212, 17.747], [10.103, 6.601, 17.203], [7.059, 1.886, 18.516], [0.97, 3.717, 12.761], [8.413, 6.23, 14.976], [6.299, 0.882, 18.995], [6.519, 5.872, 12.098], [6.761, 3.16, 19.043], [3.13, 9.554, 14.866], [6.831, 6.567, 16.742], [0.585, 1.351, 14.805], [7.168, 9.791, 13.386], [0.368, 7.292, 15.164], [3.293, 4.028, 14.967], [7.0, 4.414, 18.516], [4.702, 5.756, 16.207], [9.109, 5.191, 13.044], [7.143, 8.529, 11.747], [2.633, 8.412, 11.914], [8.029, 7.554, 14.665], [1.171, 1.691, 17.429]]}, "structure_after_r2SCAN": {"cell_angstrom": [10.5, 10.5, 30.0], "elements": "Si O O Si Si Si Si O O Si Si O Si O O O O O O Si O O Si O O O O Si O Si O Si O O O O O O Si O O O Si O Si O Si Si O Si O Si Si O O Si O O O O O O O Si O Si O O O O O O O O O O Hf O O O O O O Hf Hf O Hf Hf Hf Hf O Hf O O Hf Hf Hf O O O O O O Hf Hf O O O O O O O Hf O O Hf O O O O O Hf O Hf O O O O O O O Hf O Hf O Hf Hf O O O Hf O Hf Hf O B B O O O O O Y O Y Y O B O Y O O B O", "tags": "11100111110010101000110110011010100010101011100001110010100110110111010111121121121111111211121121112122112111212211122121112212122112112111221111111111111111111111", "positions_angstrom": [[4.236, 10.3, 13.77], [4.478, 4.627, 10.898], [4.318, 6.002, 13.261], [3.596, 3.694, 6.808], [5.059, 10.08, 8.628], [10.214, 0.148, 14.22], [3.845, 5.745, 14.769], [8.326, 3.281, 13.637], [1.59, 0.493, 11.114], [1.409, 7.471, 11.705], [6.963, 6.134, 8.395], [6.933, 4.547, 8.686], [7.504, 7.157, 11.198], [4.485, 0.013, 5.417], [7.0, 8.147, 14.949], [4.47, 0.942, 7.932], [4.681, 7.192, 10.946], [0.477, 1.61, 8.075], [4.698, 9.013, 7.48], [1.615, 8.083, 7.267], [1.942, 2.749, 12.586], [10.192, 5.739, 9.508], [4.222, 6.594, 6.761], [0.392, 8.566, 11.081], [10.015, 0.136, 12.6], [10.227, 4.294, 7.417], [6.672, 10.283, 8.794], [5.015, 5.861, 11.802], [3.571, 0.875, 12.752], [5.058, 1.201, 6.414], [3.119, 1.735, 15.362], [3.952, 9.093, 6.016], [9.888, 0.07, 9.877], [4.401, 7.62, 5.48], [2.312, 8.982, 6.057], [0.42, 6.954, 7.194], [2.58, 6.53, 15.31], [8.428, 6.353, 7.693], [4.37, 3.354, 9.879], [5.656, 6.439, 7.503], [8.96, 6.614, 11.487], [4.059, 3.789, 8.355], [4.22, 8.664, 11.352], [3.334, 2.27, 10.449], [7.198, 3.235, 9.606], [4.502, 2.638, 5.964], [7.608, 0.792, 7.895], [0.862, 3.185, 7.892], [8.03, 2.126, 8.767], [7.206, 2.76, 12.489], [0.774, 6.765, 12.997], [0.893, 5.006, 10.257], [9.959, 5.845, 7.933], [2.048, 3.235, 6.792], [7.292, 1.221, 12.228], [10.395, 0.1, 8.329], [6.981, 7.056, 9.673], [1.39, 3.783, 9.319], [3.802, 5.15, 6.159], [4.389, 9.657, 10.064], [4.953, 9.258, 12.716], [8.996, 0.065, 7.466], [8.201, 8.278, 17.925], [2.613, 1.576, 11.685], [0.916, 9.347, 8.068], [0.206, 10.157, 11.196], [5.766, 2.561, 9.904], [5.77, 3.205, 13.159], [6.688, 1.162, 6.579], [1.86, 6.222, 10.71], [2.917, 7.122, 7.675], [7.755, 3.58, 11.124], [5.497, 8.491, 18.489], [2.089, 3.496, 19.692], [4.107, 5.465, 19.542], [7.159, 0.528, 24.392], [8.513, 2.466, 15.528], [3.226, 10.518, 17.711], [9.089, 6.305, 22.751], [10.626, 5.996, 19.443], [8.74, 0.566, 14.842], [10.353, 4.264, 22.01], [0.446, 9.805, 17.413], [1.631, 3.174, 15.56], [10.338, 4.742, 17.901], [6.622, 2.855, 15.913], [3.193, 1.959, 18.731], [5.516, 6.988, 19.902], [0.612, 2.704, 21.003], [5.687, 6.105, 23.261], [9.511, 7.869, 20.595], [5.997, 2.46, 21.461], [1.317, 8.726, 19.763], [4.0, 9.696, 23.219], [7.199, 9.642, 19.028], [10.743, 6.223, 21.458], [8.026, 7.883, 22.045], [8.273, 4.839, 17.486], [0.741, 9.521, 14.787], [9.128, 8.55, 13.978], [7.071, 5.106, 24.235], [0.349, 4.27, 11.631], [0.791, 7.806, 22.515], [5.919, 10.147, 23.201], [3.217, 8.978, 19.031], [3.962, 7.967, 20.8], [7.833, 2.971, 22.302], [5.476, 0.609, 14.46], [10.077, 3.502, 16.188], [4.468, 2.684, 20.242], [2.411, 2.768, 22.136], [6.588, 6.324, 21.469], [3.163, 0.84, 21.964], [6.485, 8.175, 23.371], [6.808, 8.606, 20.603], [10.209, 8.094, 18.548], [6.495, 5.668, 18.626], [6.805, 0.56, 21.584], [5.045, 4.392, 22.238], [8.435, 1.718, 17.575], [3.933, 6.836, 23.763], [3.364, 4.355, 21.106], [0.695, 4.181, 13.938], [4.978, 2.578, 14.888], [8.968, 9.562, 22.663], [10.312, 1.096, 22.106], [3.994, 3.301, 17.542], [9.324, 2.692, 24.341], [1.688, 4.636, 17.068], [2.26, 5.931, 21.729], [4.88, 1.582, 22.788], [2.045, 0.117, 16.039], [3.032, 7.308, 17.997], [8.601, 1.22, 23.222], [10.074, 3.054, 19.215], [10.621, 9.638, 21.367], [8.726, 4.347, 23.436], [9.245, 10.19, 19.515], [1.162, 0.976, 19.923], [3.727, 0.236, 20.198], [2.883, 7.964, 22.519], [1.878, 9.895, 22.267], [10.343, 1.064, 18.397], [3.5, 5.385, 17.572], [10.36, 6.756, 17.058], [7.324, 2.045, 18.362], [1.043, 3.731, 12.717], [8.63, 6.412, 14.868], [6.524, 1.046, 18.778], [6.616, 5.98, 12.057], [7.055, 3.314, 18.917], [3.328, 9.596, 14.866], [7.063, 6.763, 16.631], [0.606, 1.414, 14.826], [7.262, 9.901, 13.288], [0.576, 7.377, 15.039], [3.481, 4.133, 14.862], [7.275, 4.569, 18.375], [4.947, 5.87, 16.043], [9.224, 5.283, 12.987], [7.262, 8.639, 11.651], [2.716, 8.426, 11.917], [8.244, 7.732, 14.544], [1.448, 1.861, 17.318]]}, "run_times": ["melt and quench of 2 cells with the learned potential PET-MAD, 64 runs (164 atoms): 2,114 to 5,485 s each on 4 vCPUs (AMD EPYC, Intel Xeon).", "r²SCAN relaxation, 128 runs (164 atoms): 118 to 1,173 s each on 16 vCPUs (AMD EPYC, Intel Xeon).", "HSE06 single point, 4 runs (164 atoms): 602 to 1,145 s each on 16 vCPUs (Intel Xeon)."]}